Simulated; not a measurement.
{"formula": "BaIn2HfF8", "space_group": "P2/m", "property": "band gap", "method": {"name": "HSE06, without phonons or spin–orbit coupling, but for the values that name the coupling", "program": "dft", "known_error": "In our tests on 31 oxides and halides of Zn, Cd, Ga, In, Ge, Sn or Sb, HSE06's gap was nearly always narrower than the measured one, by 0.55 eV on average."}, "notes": ["The change that spin–orbit coupling makes to the gap is from HSE06 made self-consistent with it.", "Coordinates of k are in the reciprocal axes of the conventional cell."], "structure": {"cell": {"a": 4.45, "b": 7.873, "c": 6.467, "beta": 93.54}, "sites": [["Ba", "1a", 0, 0, 0], ["In", "2l", 0.5, 0.2502, 0.5], ["Hf", "1b", 0, 0.5, 0], ["F", "2m", 0.4951, 0, 0.2463], ["F", "2n", 0.3817, 0.5, 0.1772], ["F", "4o", 0.1079, 0.3032, 0.8159]], "relaxed_in": "r²SCAN", "starting_structure": "a calculated one from the Alexandria database"}, "values": {"band_gap_eV": 3.04, "gap_type": "indirect", "valence_top_at": "zone-boundary point k = (0.5, 0, −0.5)", "conduction_bottom_at": "zone-boundary point k = (0.5, 0, 0)", "least_direct_gap_eV": 3.12, "least_direct_gap_at": "zone-boundary point k = (0.5, 0, 0)", "band_gap_with_spin_orbit_eV": 3.03, "least_direct_gap_with_spin_orbit_eV": 3.11}, "ground_state": {"method": "r²SCAN", "program": "dft", "energy_above_hull_meV_per_atom": 140, "band_gap_eV": 2.41, "band_gap_with_spin_orbit_eV": 2.39, "magnetic_order": "none"}, "run_times": {"this_property": ["HSE06 single point with band energies, 2 runs (12 atoms): 13 s (20 k-points, bands at 2 k-points) and 17 s (40 k-points, bands at 4 k-points) on 16 vCPUs (AMD EPYC).", "HSE06+SOC single point with band energies (12 atoms, 20 k-points, bands at 2 k-points): 69 s on 16 vCPUs (AMD EPYC).", "Together these used 26 vCPU-minutes."]}}